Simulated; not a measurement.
{"formula": "Li3Pd3Al2", "space_group": "R3m", "property": "optical response and colour of a metal", "method": {"name": "r²SCAN", "program": "dft", "known_error": "In our tests on 21 metals, its reflectance near 633 nm missed the measured one by 4 percentage points in the median, but by 19 to 28 in copper, TiN and AuAl₂, and in an earlier test by 38 in VN."}, "notes": ["The spectrum is that of independent particles, without local fields or spin–orbit coupling. The free electrons' damping isn't calculated, but taken as 0.1 eV. The transitions between bands are smeared by 0.1 eV, and their lifetimes, which would smooth peaks and dips, are left out.", "A reflectance is a flat surface's at normal incidence, and the colour is that of its mirror reflection in daylight. They and ε are means over polarisations. The film is free-standing and has that mean ε, and the sunlight is AM1.5G. The sphere is far smaller than the wavelength, and a value for a range is a mean over photon energy.", "The lowest plasmon is taken as the first energy at which ε₁ rises through zero with an ε₂ under 2, or under 5 if that zero is sharp. The strongest peak of energy loss can lie far higher. Over 8 eV ε₁ often grazes zero, so the plasmon can be many eV wide, and another zero could have counted. Its energy hasn't been tested against measurement."], "values": {"unscreened_plasma_energy_of_free_electrons_eV": 6.32, "least_unscreened_plasma_energy_over_polarisations_eV": 5.72, "polarisation_of_plasmon_and_onset": "across c", "lowest_plasmon_eV": 11.78, "interband_onset_eV": null, "reflectance_percent": {"450 nm": 60, "550 nm": 70, "633 nm": 81, "650 nm": 82}, "permittivity_at_633_nm": {"ε1": -14, "ε2": 6.9}, "interband_ε2": {"0.5 eV": 80, "0.75 eV": 54, "1 eV": 39, "1.25 eV": 23, "1.5 eV": 14, "2 eV": 6.2, "3 eV": 5.0, "5 eV": 4.9}, "plasmonic_quality_−ε1/ε2_at_633_nm": 2.0, "colour_CIELAB": {"L*": 87, "a*": 3, "b*": 9, "C*": 10}, "sunlight_absorbed_by_an_opaque_piece_percent": 23, "daylight_through_a_10_nm_film_percent": 43, "width_of_hyperbolic_range_eV": 0.0, "absorption_of_a_small_sphere_in_water_um2_per_um3": {"400 to 700 nm": 32, "700 to 1350 nm": 2.5}, "mean_interband_ε2_from_800_to_2500_nm": 40}, "structure": {"cell": {"a": 4.247, "c": 20.993}, "sites": [["Li", "3a", 0, 0, 0], ["Li", "3a", 0, 0, 0.1269], ["Li", "3a", 0, 0, 0.4994], ["Pd", "3a", 0, 0, 0.3754], ["Pd", "3a", 0, 0, 0.624], ["Pd", "3a", 0, 0, 0.8748], ["Al", "3a", 0, 0, 0.2534], ["Al", "3a", 0, 0, 0.747]], "relaxed_in": "r²SCAN", "starting_structure": "a calculated one from the Alexandria database"}, "ground_state": {"method": "r²SCAN", "program": "dft", "energy_above_hull_meV_per_atom": 0, "magnetic_order": "none"}, "notes_on_the_results": {"notes": ["The free electrons' plasma energy is 6.32 eV (6.6 across c and 5.7 along c). The plasmon is given for light polarised across c, where the crystal conducts best. That polarisation's ε₁ first rises through zero at 4.32 eV, but with an ε₂ of 4.5 that is too damped to count as a plasmon. With such a loss a zero counts only if its width is under a fifth of its energy, and this one's width is 2.79 eV. The lowest zero that is sharp, or has little loss, is the plasmon at 11.78 eV.", "Up to 8 eV, the mean ε₂ of the transitions between bands has a local peak of 6.1 at 4.7 eV. For light polarised across c, the ε₂ of the transitions between bands is already over 1 at 0.3 eV, the lowest energy that is looked at, so no onset is given. A clear window, in which it stays under 1 just above the plasmon, is looked for only where the plasmon lies under 5 eV.", "At 633 nm, depending on the polarisation, it reflects 82% across c and 78% along c, a contrast of 3 points by the unrounded values.", "Between 0.5 and 5 eV, a small sphere of it in water absorbs with its most prominent peak at 3.84 eV, where its cross-section for each volume is 74 μm² per μm³ and ε is −1.1 + 3.9i for the polarisation that absorbs most. By 5 eV that cross-section has risen further, to 93. The sphere's plasmon needs ε₁ near −3.5 and a small ε₂.", "From 7.07 eV to 7.41 eV, ε₁ is negative for one polarisation and positive for another, and that is the widest of several such stretches. But to count as hyperbolic it has to be larger in size than ε₂ in both, and no such range is 0.05 eV wide. Within that stretch it comes nearest at 7.26 eV, where ε is −0.20 + 2.7i across c and 0.19 + 2.7i along c."]}, "run_times": {"this_property": ["r²SCAN single point with independent-particle optics (8 atoms, 500 k-points, 86 bands, k·p interpolation between the k-points): 82 s on 4 vCPUs (Intel Xeon)."]}}